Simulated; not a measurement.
{"formula": "Cs2PaSI5", "space_group": "I4mm", "property": "relaxed structure and formation energy", "method": {"name": "r²SCAN+rVV10", "program": "dft", "known_error": "On compounds of Pa to Cm in our tests, with or without rVV10, it missed over 50 measured formation enthalpies by 0.07 to 0.08 eV per atom and 147 volumes by 2.2% on average. Its competing phases and elements may have used any of our builds. Put on one zero, their energies agreed within 0.13 meV per atom in nine of ten, but about one magnetic run in fifty ended in another state."}, "notes": ["A learned potential took the relaxation's first steps, and DFT finished it. No distortion of lower symmetry was looked for, except any that an order of spins or orbitals brings, so the crystal may be unstable against one.", "The values with spin–orbit coupling rest on a further run, with no atom moved. All the others leave it out. With Pa to Cm we haven't tested the coupling's effect on the formation energy against measurement, and it can differ much between functionals and between programs.", "The hull is built from a list of measured and predicted phases of these elements, in the same method. Most of those were relaxed by a learned potential and then loosely by DFT, which in a few left the potential's cell as it was.", "In our tests the cohesive energies of Th to Cm missed by up to 1 eV per atom.", "A label such as I1 counts that element's sites, in the structure's order.", "Our list of phases has no other structure of this formula, so none was compared.", "Few compounds of Pa have been made, so a missing competing phase is likelier than usual.", "Protactinium has no stable isotope, so this crystal is radioactive.", "Where empty 5f levels set the gap, that in r²SCAN+rVV10 can be far narrower than a hybrid functional's, and we haven't tested it against measurement.", "With spin–orbit coupling a gap in r²SCAN+rVV10 is usually too narrow, so it needn't be nearer the real one than the gap without."], "values": {"formation_energy_eV_per_atom": -1.5, "energy_above_hull_meV_per_atom": 12, "cohesive_energy_eV_per_atom": 3.58, "band_gap_eV": 1.86, "gap_is_direct": true, "least_direct_gap_eV": 1.86, "density_g_per_cm3": 4.94, "volume_Å3_per_atom": 43.48, "magnetic_order": "none", "formation_energy_with_spin_orbit_eV_per_atom": -1.5, "band_gap_with_spin_orbit_eV": 1.57, "least_direct_gap_with_spin_orbit_eV": 1.6, "dimensions_of_bonding": 3, "is_polar": true, "nearest_neighbours_Å": {"Pa–S": 2.39, "Pa–I": 3.01, "Cs–I": 4.08}, "neighbours": {"Cs": "10 I (4 at 4.08, 4 at 4.10 and 2 at 4.14 Å) and 2 S at 4.15 Å [CsI₁₀S₂ cuboctahedron]", "Pa": "1 S at 2.39 Å and 5 I (4 at 3.01 and 1 at 3.03 Å) [PaSI₅ octahedron, angles 86 to 94°]", "S": "1 Pa at 2.39 Å and 4 Cs at 4.15 Å", "I1": "1 Pa at 3.03 Å and 4 Cs at 4.14 Å", "I2": "1 Pa at 3.01 Å and 4 Cs (2 at 4.08 and 2 at 4.10 Å)"}, "lowest_mixture_of_other_formulas": [{"formula": "Cs2PaI6", "space_group": "Fm-3m", "share_of_atoms": 0.6, "formation_energy_eV_per_atom": -1.514, "structure_is_from": "OQMD"}, {"formula": "Pa2S5", "space_group": "C2/c", "share_of_atoms": 0.156, "formation_energy_eV_per_atom": -1.776, "structure_is_from": "Alexandria"}, {"formula": "CsI3", "space_group": "Pnma", "share_of_atoms": 0.133, "formation_energy_eV_per_atom": -0.954, "structure_is_from": "the Materials Project"}, {"formula": "CsI", "space_group": "Pm-3m", "share_of_atoms": 0.111, "formation_energy_eV_per_atom": -1.802, "structure_is_from": "the Materials Project"}], "energy_above_that_mixture_meV_per_atom": 12}, "structure": {"cell": {"a": 8.274, "c": 11.433}, "sites": [["Cs", "4b", 0, 0.5, 0], ["Pa", "2a", 0, 0, 0.2323], ["S", "2a", 0, 0, 0.0234], ["I", "2a", 0, 0, 0.4973], ["I", "8c", 0.2437, 0.2437, 0.7511]], "relaxed_in": "r²SCAN+rVV10", "before_relaxation": {"source": "a calculated one from the Alexandria database", "space_group": "I4mm", "cell": {"a": 8.537, "c": 11.956}, "sites": [["Cs", "4b", 0, 0.5, 0], ["Pa", "2a", 0, 0, 0.2349], ["S", "2a", 0, 0, 0.0348], ["I", "2a", 0, 0, 0.491], ["I", "8c", 0.2497, 0.2497, 0.7494]]}}, "notes_on_the_results": {"notes": ["The formation energy is relative to bcc Cs, tetragonal Pa, orthorhombic S₈ and solid I₂.", "No moments survive from a start with parallel spins.", "The band gap is direct, at Γ."]}, "run_times": {"relaxation_and_ground_state": ["The learned potential PET-MAD, first guess at the structure, which DFT may not use (9 atoms): 18 s on 4 vCPUs (Intel Xeon).", "r²SCAN+rVV10 single point, 2 runs (9 atoms): 6 s (16 k-points) and 22 s (3×3×3 k-mesh, spin-polarised) on 4 vCPUs.", "r²SCAN+rVV10 relaxation (9 atoms, 3×3×3 k-mesh, 7 steps): 15 s on 4 vCPUs (AMD EPYC).", "r²SCAN+rVV10 relaxation (9 atoms, 5×5×5 k-mesh, 2 steps): 8 s on 16 vCPUs (Intel Xeon).", "r²SCAN+rVV10 single point with band energies, 2 runs (9 atoms, 3×3×3 k-mesh): 6 s (bands at 3 k-points) and 14 s (bands at 37 k-points) on 4 vCPUs (AMD EPYC).", "r²SCAN+rVV10+SOC single point with band energies, 2 runs (9 atoms, 16 k-points): 18 s (bands at 9 k-points) and 19 s (with a search for the band edges over many further k-points) on 16 vCPUs.", "Together these used 17 vCPU-minutes."]}}